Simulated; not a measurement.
{"formula": "SnGe2TeSe2", "space_group": "Cmc2_1", "property": "electric field gradients and quadrupole couplings", "method": {"name": "r²SCAN+rVV10", "program": "dft", "known_error": "In our tests on 74 crystals, 83 quadrupole couplings of various elements lay typically 10% from the measured ones, and within 25% four times in five, though small ones can be far off."}, "notes": ["The gradients are for atoms at rest. Vzz is the tensor's principal value of largest size. A coupling is the size of eQVzz/h, for the isotope's tabulated quadrupole moment Q (Stone, IAEA, INDC(NDS)-0833, 2021).", "Spin–orbit coupling is left out, which can move the gradients at and beside Sn and Te. In our tests it moved some heavy elements' by next to nothing, and Bi's in Bi₂Se₃ by over half.", "The remaining notes are on the crystal's structure and ground state.", "Without spin–orbit coupling, a narrow gap in r²SCAN+rVV10 of a compound of Sb, Te, Hg or Tl can be too wide as well as too narrow."], "values": {"sites": {"Sn": {"Vzz_1e21_V_per_m2": 5.98, "asymmetry": 0.25}, "Ge": {"Vzz_1e21_V_per_m2": -4.5, "asymmetry": 0.52, "Vzz_axis": "at 37° to its shortest bond (to Se)", "isotope": "73Ge", "quadrupole_coupling_size_MHz": 21.3, "highest_NQR_line_MHz": 3.47}, "Te": {"Vzz_1e21_V_per_m2": -2.75, "asymmetry": 0.77}, "Se": {"Vzz_1e21_V_per_m2": 7.26, "asymmetry": 0.35}}}, "structure": {"cell": {"a": 17.612, "b": 6.149, "c": 6.105}, "sites": [["Sn", "4a", 0, 0.2483, 0], ["Ge", "8b", 0.1678, 0.2053, 0.4546], ["Te", "4a", 0, 0.2531, 0.5088], ["Se", "8b", 0.1683, 0.2027, 0.0321]], "relaxed_in": "r²SCAN+rVV10", "starting_structure": "a calculated one from the Alexandria database"}, "ground_state": {"method": "r²SCAN+rVV10", "program": "dft", "energy_above_hull_meV_per_atom": 86, "magnetic_order": "none"}, "notes_on_the_results": {"notes": ["By Löwdin's projections, Ge's p orbital along the axis of Vzz holds 0.72 electrons, and the two across it 0.64 each on average. These counts move charge from anions to cations, so they compare only between sites with like neighbours, and to about 0.03 electron. In our tests an imbalance of under 0.2 electron followed the gradient poorly."]}, "run_times": {"this_property": ["r²SCAN+rVV10 single point with electric field gradients (12 atoms, 144 k-points): 44 s on 4 vCPUs (AMD EPYC).", "r²SCAN+rVV10 single point (12 atoms, 144 k-points): 64 s on 4 vCPUs (AMD EPYC).", "Together these used 7.2 vCPU-minutes."]}}